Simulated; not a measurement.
{"material": "amorphous SiO₂/largely crystalline HfO₂ with an oxide layer of 75% Sc and 25% P", "family": "dipole layers between amorphous silica and largely crystalline hafnia", "design": {"dopant": "P", "codopant": "Sc", "share": 75}, "added_cations_1e14_per_cm2": {"P": 1.81, "Sc": 5.44}, "method": "Learned potentials made this structure. NEP89 quenched the two films, and PET-MAD relaxed them, and then, with every mass set to 25 u, melted the middle of the stack at 5000 K, held it at 3200 K for 4.5 ps, cooled it to 1400 K in 9 ps and then to 100 K, and relaxed it. r²SCAN at 500 eV (PAW, Γ point, dipole correction) then relaxed it for up to 12 steps, towards 0.12 eV/Å. Atoms tagged 0 stayed where the potentials put them, and those tagged 2 moved as one body. The undoped stacks' and crystalline oxides' values were calculated beforehand in the DFT code, with the same PAW files. A threshold shift is the vacuum step of a blank, which is the same stack with a layer of HfO₂, less this stack's. In trials with P alone, no chain of bonds joined the silica to the hafnia in 3 of 16 cells. The shift of such a cell is that of two separate faces with the oxide between them, and not of a bonded gate stack.", "check_against_measurements": "This method missed its check: for six elements, differences between mean shifts were 0.32 V off, where 0.25 was allowed and predicting no change gives 0.44. That supports a large change's direction, and not its size. The other quantities are unchecked. No measured shift was compared for P. Measured with Sc alone, in other stacks: −0.05 V for a whole film of its oxide, with fixed charge taken out (Adachi et al., ECS Transactions 11(4), 157, 2007).", "limits": "There is no silicon channel, gate metal or fixed charge, and the layer was put at the interface by hand. The potentials have no explicit long-range electrostatics. PET-MAD's energies favour large dipoles more than r²SCAN's do, so it probably exaggerates differences between layers. The slab's free faces can set its gap. The melt's height is fixed by an assumed volume for each oxide, which the added thickness mostly repeats.", "note": "This is one small glass. Its step scatters from glass to glass by 0.6 to 1.2 V, depending on the layer, so only the mean of many is a prediction. A state's shares are as the DFT code divides it among the atoms, and another division would give other shares.", "zero_of_the_shifts": "The blank only adds HfO₂ to HfO₂, which should shift nothing, yet its vacuum step lies 0.26 ± 0.05 V from that of the stack with no layer, for an unknown cause. So the zero of these shifts is unsure by about that much, and those from the blank were mostly more negative than the measured ones. This layer's mean shift is negative from the blank and positive from the stack with no layer, so the calculation doesn't show which way it moves a threshold.", "threshold_shift_of_all_cells_V": {"mean": -0.219, "standard_error": 0.077, "cells": 128, "mean_from_the_stack_with_no_layer": 0.046}, "r2SCAN": {"vacuum_step_hafnia_less_silica_eV": -0.771, "slab_gap_eV": 3.425, "highest_filled_state_shares": {"Si": 0.01, "O": 0.95, "Hf": 0.02, "Sc": 0.01, "P": 0.0}, "lowest_empty_state_shares": {"Si": 0.03, "O": 0.22, "Hf": 0.0, "Sc": 0.75, "P": 0.0}, "threshold_shift_V": -1.008, "largest_force_left_eV_per_angstrom": 0.099, "dopants": {"P": {"effective_coordination_number": 3.89, "oxygen_bond_angstrom": 1.535, "share_of_its_oxygens_on_Si": 0.12, "share_of_its_oxygens_on_Hf": 0.62}, "Sc": {"effective_coordination_number": 4.22, "oxygen_bond_angstrom": 2.049, "share_of_its_oxygens_on_Si": 0.56, "share_of_its_oxygens_on_Hf": 0.44}}, "Si_O_Si_bridges": 39, "oxygens_on_one_Si": 18, "O_O_bonds": 0}, "structure_from_the_learned_potentials": {"cell_angstrom": [10.5, 10.5, 29.0], "elements": "Si O O Si O O O O O O O O O O Si O O O O Si O Si O Si O O O Si O O Si O Si Si O O O O O Si O O Si Si Si Si Si O O O O O O Si Si O O O Si Si Si Si O O O O O O Si Si O O O O O Hf O O Hf Hf O O O Hf Hf O Hf O Hf O O Hf O O O O O O O O O O Hf Hf O Hf O Hf Hf Hf O O Hf O O O O O O O O Hf O O O O O O Hf O O Hf O Hf Hf O Hf O Hf Hf Hf O O O Sc O O Sc O P Sc O O O O O O Sc P Sc O O Sc O O O", "tags": "0110000011001011011111110101001001100110111010111110011011000011000001101222211212122212221112222212212111211111211122111211212112221111222121221111111111111111111111", "positions_angstrom": [[5.218, 5.362, 7.972], [3.107, 6.89, 10.616], [8.148, 3.742, 9.158], [4.324, 3.213, 6.083], [1.137, 1.319, 5.899], [6.629, 0.207, 6.102], [0.399, 10.289, 8.053], [4.559, 6.758, 7.413], [2.929, 4.513, 9.781], [4.372, 2.063, 11.858], [2.836, 3.386, 5.442], [2.194, 7.564, 6.629], [0.911, 8.396, 9.988], [7.838, 1.337, 8.219], [1.755, 3.483, 9.319], [8.761, 6.156, 9.953], [4.456, 1.588, 6.212], [8.897, 9.112, 9.491], [2.789, 6.708, 13.871], [3.262, 2.942, 15.426], [5.289, 5.607, 9.568], [4.381, 9.832, 9.404], [3.53, 0.105, 10.508], [7.244, 3.074, 16.874], [0.028, 6.51, 5.481], [9.012, 4.318, 12.122], [10.154, 7.907, 7.634], [1.718, 7.572, 11.144], [5.563, 3.87, 5.207], [4.366, 4.037, 7.506], [2.942, 1.402, 11.364], [4.326, 9.26, 6.261], [7.028, 4.199, 5.909], [9.343, 4.839, 9.096], [0.749, 6.403, 11.777], [3.38, 8.829, 8.625], [7.637, 2.713, 6.117], [5.57, 8.932, 10.177], [6.309, 1.962, 10.169], [1.472, 2.885, 6.178], [4.567, 5.119, 12.03], [7.287, 8.012, 11.695], [5.951, 8.987, 11.841], [0.607, 7.782, 6.311], [3.955, 5.489, 10.605], [0.201, 0.11, 6.432], [8.63, 2.741, 12.27], [7.156, 3.925, 15.486], [2.2, 8.621, 12.314], [1.888, 3.948, 14.98], [4.808, 8.338, 12.767], [1.792, 2.91, 7.769], [9.182, 0.542, 6.12], [3.31, 8.204, 13.471], [7.801, 2.213, 9.571], [9.522, 5.233, 7.53], [9.562, 2.052, 13.35], [2.046, 2.216, 10.27], [10.381, 8.952, 8.866], [7.81, 1.194, 6.617], [5.103, 0.162, 6.654], [3.623, 8.076, 7.2], [0.291, 4.21, 9.547], [8.789, 1.919, 10.83], [5.194, 0.178, 8.261], [0.514, 9.245, 5.597], [6.644, 5.122, 7.204], [0.252, 3.848, 5.705], [9.777, 5.136, 5.943], [5.934, 1.664, 11.733], [10.199, 4.798, 15.136], [8.309, 4.967, 5.221], [5.574, 10.436, 17.662], [5.378, 8.337, 21.968], [5.379, 5.618, 21.784], [1.881, 6.873, 23.365], [1.88, 5.619, 21.784], [8.205, 9.54, 14.925], [7.991, 5.982, 18.949], [5.376, 1.617, 23.357], [10.218, 1.522, 19.495], [3.626, 0.324, 23.722], [7.531, 1.501, 19.527], [7.127, 9.455, 22.254], [0.128, 4.21, 22.271], [1.875, 3.092, 21.975], [1.56, 4.932, 19.285], [7.125, 2.764, 23.791], [8.875, 1.617, 23.36], [8.878, 3.096, 21.978], [3.49, 3.412, 16.923], [8.293, 5.595, 15.373], [2.636, 1.432, 15.414], [7.127, 8.019, 23.787], [1.871, 0.369, 21.77], [8.882, 5.623, 21.79], [8.875, 0.37, 21.771], [1.88, 8.339, 21.967], [6.468, 6.987, 19.591], [0.126, 2.764, 23.793], [5.376, 0.366, 21.77], [8.489, 3.894, 17.75], [3.628, 4.207, 22.264], [7.262, 10.094, 16.58], [10.427, 4.267, 20.146], [4.532, 6.947, 19.764], [3.63, 8.021, 23.786], [0.763, 8.178, 18.626], [5.398, 10.475, 19.559], [4.202, 3.186, 18.713], [9.887, 7.035, 13.872], [9.811, 6.853, 19.007], [5.379, 6.871, 23.366], [2.2, 6.924, 19.161], [1.914, 10.202, 18.135], [8.81, 9.667, 17.754], [7.125, 0.323, 23.726], [3.631, 5.576, 23.738], [5.178, 6.123, 15.369], [7.401, 5.884, 13.643], [2.099, 3.018, 19.1], [3.629, 9.456, 22.25], [7.442, 4.418, 20.126], [3.73, 4.862, 19.858], [7.129, 5.576, 23.744], [3.983, 1.432, 19.614], [8.879, 8.342, 21.976], [4.081, 8.969, 19.999], [8.851, 10.429, 19.601], [5.378, 3.091, 21.972], [0.136, 5.576, 23.747], [1.875, 1.617, 23.358], [8.943, 7.126, 16.401], [8.819, 2.998, 19.585], [9.793, 8.504, 15.284], [7.118, 9.527, 20.176], [0.13, 9.457, 22.252], [0.123, 0.322, 23.727], [8.881, 6.874, 23.372], [2.16, 10.02, 16.115], [7.128, 4.21, 22.269], [0.554, 10.199, 14.957], [3.626, 2.765, 23.787], [0.133, 8.02, 23.786], [1.105, 5.85, 13.676], [0.222, 2.507, 16.124], [0.137, 9.458, 20.096], [7.556, 7.815, 9.735], [5.978, 3.199, 17.866], [5.652, 6.833, 16.627], [8.79, 6.248, 12.205], [6.96, 2.619, 12.6], [1.998, 1.172, 12.617], [3.314, 9.089, 14.814], [4.57, 6.794, 17.74], [6.876, 5.958, 17.151], [0.957, 8.31, 16.608], [1.735, 1.076, 19.61], [0.643, 3.929, 16.036], [5.504, 4.804, 13.8], [0.953, 4.737, 17.292], [7.601, 1.554, 16.522], [0.74, 1.482, 14.108], [4.409, 3.311, 14.418], [6.175, 0.073, 12.128], [6.166, 8.224, 16.368]]}, "structure_after_r2SCAN": {"cell_angstrom": [10.5, 10.5, 29.0], "elements": "Si O O Si O O O O O O O O O O Si O O O O Si O Si O Si O O O Si O O Si O Si Si O O O O O Si O O Si Si Si Si Si O O O O O O Si Si O O O Si Si Si Si O O O O O O Si Si O O O O O Hf O O Hf Hf O O O Hf Hf O Hf O Hf O O Hf O O O O O O O O O O Hf Hf O Hf O Hf Hf Hf O O Hf O O O O O O O O Hf O O O O O O Hf O O Hf O Hf Hf O Hf O Hf Hf Hf O O O Sc O O Sc O P Sc O O O O O O Sc P Sc O O Sc O O O", "tags": "0110000011001011011111110101001001100110111010111110011011000011000001101222211212122212221112222212212111211111211122111211212112221111222121221111111111111111111111", "positions_angstrom": [[5.218, 5.362, 7.972], [3.047, 6.815, 10.597], [8.121, 3.749, 9.151], [4.324, 3.213, 6.083], [1.137, 1.319, 5.899], [6.629, 0.207, 6.102], [0.399, 10.289, 8.053], [4.559, 6.758, 7.413], [2.912, 4.464, 9.753], [4.326, 2.028, 11.757], [2.836, 3.386, 5.442], [2.194, 7.564, 6.629], [0.917, 8.394, 9.968], [7.838, 1.337, 8.219], [1.723, 3.456, 9.315], [8.757, 6.152, 9.93], [4.456, 1.588, 6.212], [8.893, 9.114, 9.473], [2.734, 6.6, 13.736], [3.267, 2.73, 15.144], [5.267, 5.598, 9.562], [4.393, 9.817, 9.39], [3.508, 0.061, 10.475], [7.19, 2.832, 16.406], [0.028, 6.51, 5.481], [9.016, 4.292, 12.12], [10.154, 7.907, 7.634], [1.689, 7.552, 11.13], [5.563, 3.87, 5.207], [4.366, 4.037, 7.506], [2.9, 1.347, 11.312], [4.326, 9.26, 6.261], [7.028, 4.199, 5.909], [9.33, 4.831, 9.093], [0.642, 6.464, 11.781], [3.38, 8.829, 8.625], [7.637, 2.713, 6.117], [5.585, 8.916, 10.141], [6.285, 1.941, 10.124], [1.472, 2.885, 6.178], [4.553, 5.016, 11.974], [7.312, 8.002, 11.642], [5.967, 8.95, 11.799], [0.607, 7.782, 6.311], [3.927, 5.434, 10.584], [0.201, 0.11, 6.432], [8.604, 2.725, 12.245], [7.132, 3.757, 15.064], [2.236, 8.596, 12.262], [1.863, 3.667, 14.65], [4.832, 8.234, 12.677], [1.792, 2.91, 7.769], [9.182, 0.542, 6.12], [3.336, 8.07, 13.377], [7.782, 2.216, 9.558], [9.522, 5.233, 7.53], [9.491, 1.962, 13.314], [1.985, 2.178, 10.252], [10.381, 8.952, 8.866], [7.81, 1.194, 6.617], [5.103, 0.162, 6.654], [3.623, 8.076, 7.2], [0.269, 4.194, 9.549], [8.769, 1.911, 10.806], [5.194, 0.178, 8.261], [0.514, 9.245, 5.597], [6.644, 5.122, 7.204], [0.252, 3.848, 5.705], [9.777, 5.136, 5.943], [5.886, 1.638, 11.676], [10.18, 4.48, 14.904], [8.309, 4.967, 5.221], [5.424, 10.176, 17.18], [5.34, 8.094, 21.498], [5.341, 5.375, 21.314], [1.843, 6.63, 22.895], [1.842, 5.376, 21.314], [8.185, 9.163, 14.586], [8.214, 5.875, 18.593], [5.338, 1.374, 22.887], [10.192, 1.267, 19.057], [3.588, 0.081, 23.252], [7.51, 1.274, 19.007], [7.089, 9.212, 21.784], [0.09, 3.967, 21.801], [1.837, 2.849, 21.505], [1.526, 4.878, 18.974], [7.087, 2.522, 23.321], [8.837, 1.374, 22.889], [8.84, 2.853, 21.508], [3.445, 3.343, 16.593], [8.357, 5.404, 15.239], [2.652, 1.218, 15.243], [7.089, 7.776, 23.317], [1.833, 0.126, 21.3], [8.844, 5.38, 21.32], [8.837, 0.127, 21.3], [1.842, 8.096, 21.497], [6.692, 6.814, 19.254], [0.088, 2.521, 23.323], [5.338, 0.123, 21.299], [8.514, 3.584, 17.205], [3.59, 3.964, 21.794], [7.09, 9.877, 16.065], [10.392, 3.98, 19.712], [4.695, 6.719, 19.502], [3.591, 7.778, 23.316], [1.137, 8.006, 18.501], [5.354, 10.308, 19.091], [4.2, 3.047, 18.341], [9.834, 6.818, 14.035], [10.358, 6.458, 18.817], [5.341, 6.628, 22.896], [2.534, 6.723, 18.966], [2.012, 10.026, 17.964], [8.719, 9.448, 17.198], [7.087, 0.08, 23.256], [3.593, 5.333, 23.268], [5.073, 5.82, 15.148], [7.386, 5.861, 13.572], [2.095, 2.93, 18.745], [3.591, 9.213, 21.78], [7.477, 4.22, 19.608], [3.8, 4.642, 19.534], [7.091, 5.333, 23.274], [3.975, 1.28, 19.22], [8.841, 8.099, 21.506], [4.104, 8.785, 19.589], [8.816, 10.208, 19.104], [5.34, 2.848, 21.502], [0.098, 5.334, 23.277], [1.837, 1.374, 22.888], [9.005, 6.754, 16.593], [8.807, 2.779, 19.07], [9.719, 8.345, 15.474], [7.079, 9.344, 19.702], [0.092, 9.214, 21.782], [0.085, 0.08, 23.257], [8.843, 6.631, 22.902], [2.197, 9.844, 15.957], [7.09, 3.967, 21.799], [0.497, 9.979, 14.915], [3.588, 2.522, 23.317], [0.095, 7.777, 23.316], [1.062, 5.713, 13.606], [0.303, 2.273, 16.003], [0.006, 9.182, 19.685], [7.571, 7.796, 9.695], [5.952, 2.944, 17.425], [5.672, 6.54, 16.338], [8.773, 6.262, 12.213], [6.911, 2.623, 12.522], [1.956, 1.063, 12.551], [3.405, 8.924, 14.731], [4.664, 6.589, 17.498], [6.874, 5.652, 16.863], [1.067, 8.088, 16.514], [1.741, 1.058, 19.28], [0.686, 3.696, 15.791], [5.616, 4.533, 13.648], [1.028, 4.61, 16.946], [7.469, 1.317, 15.964], [0.654, 1.27, 14.014], [4.47, 3.013, 14.186], [6.138, 0.048, 12.098], [6.223, 7.904, 15.993]]}, "run_times": ["melt and quench of 2 cells with the learned potential PET-MAD, 64 runs (166 atoms): 2,189 to 5,757 s each on 4 vCPUs (AMD EPYC, Intel Xeon).", "r²SCAN relaxation, 128 runs (166 atoms): 149 to 872 s each on 16 vCPUs (AMD EPYC, Intel Xeon).", "HSE06 single point, 4 runs (166 atoms): 520 to 951 s each on 16 vCPUs (AMD EPYC, Intel Xeon)."]}